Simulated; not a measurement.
{"formula": "AcHICl", "space_group": "R3m", "property": "refractive index and optical absorption", "method": {"name": "r²SCAN with spin–orbit coupling, by independent particles, with the shift that would give HSE06's gap without the coupling, and without excitons, local fields or phonons", "program": "dft", "known_error": "In our tests it missed 15 measured gaps of compounds of Tl, Pb or Bi by 0.4 eV on average, mostly too low, and eight refractive indices were 4% too high."}, "notes": ["Each transition is smeared by 0.1 eV, which limits how well an onset is placed.", "Local fields would lower the index and the absorption most for light polarised perpendicular to its layers. In our tests on four layered semiconductors, that index less the one within the layers was 0.2 to 0.6 too high, so a large birefringence may be half the real one, and a small one many times too small or of the wrong sign.", "The onsets rest on HSE06's gap, which is too narrow in such halides, and leave out excitons, which lower a real edge and so take back part of that error. In our tests on five, that gap lay from 1.5 eV under the measured edge of absorption to 0.3 above it.", "The remaining notes are on the crystal's structure and ground state.", "The gap of a halide in r²SCAN+rVV10 is typically 25 to 35% too narrow, by our tests.", "With spin–orbit coupling a gap in r²SCAN+rVV10 is usually too narrow, so it needn't be nearer the real one than the gap without."], "structure": {"cell": {"a": 4.313, "c": 21.191}, "sites": [["Ac", "3a", 0, 0, 0], ["H", "3a", 0, 0, 0.3353], ["I", "3a", 0, 0, 0.7746], ["Cl", "3a", 0, 0, 0.5859]], "relaxed_in": "r²SCAN+rVV10", "starting_structure": "a calculated one from the Alexandria database"}, "values": {"refractive_index_at_long_wavelengths": 2.02, "electronic_permittivity": 4.1, "refractive_index_at_589_nm": 2.08, "refractive_index_at_589_nm_by_polarisation": {"across c": 2.1, "along c": 2.04}, "birefringence_at_long_wavelengths": 0.05, "birefringence_at_589_nm": 0.058, "abbe_number": 25, "onset_of_direct_absorption_at_1_per_μm_eV": 4.67, "onset_above_band_gap_eV": 0.08, "onset_of_direct_absorption_at_10_per_μm_eV": 4.97, "direct_absorption_at_589_nm_per_μm": 0, "efficiency_of_an_ideal_solar_cell_0.5_μm_thick_by_direct_absorption_percent": 0.0}, "ground_state": {"method": "r²SCAN+rVV10", "program": "dft", "energy_above_hull_meV_per_atom": 13, "magnetic_order": "none"}, "notes_on_the_results": {"notes": ["Every transition is moved up by 0.50 eV, which without the coupling would make the least direct gap 4.94 eV, as in HSE06. The coupling narrows r²SCAN's least direct gap by 0.28 eV, to 4.16 eV, which the shift makes 4.66 eV. It narrows r²SCAN's band gap by 0.27 eV, and the same change turns the 4.87 eV in HSE06 into 4.59 eV.", "Some polarisation reaches 1 per μm at 4.66 eV, and at 4.90 eV all of them do, a spread of 0.24 eV. By axis, it is first reached at 4.66 eV across c and 4.90 eV along c.", "Up to 12 eV, the mean ε₂, smoothed by 0.1 eV, has peaks of 7.4 at 6.2 eV and 6.4 at 8.2 eV.", "Without the coupling, by the same functional and shift, absorption would reach 1 per μm at 4.94 eV, which is 0.07 eV above its band gap of 4.87 eV; the spread between polarisations would be 0.28 eV; the index at 589 nm would be 2.08; the Abbe number would be 25.4; a film's efficiency would be 0.0%."]}, "run_times": {"this_property": ["r²SCAN single point, 2 runs (4 atoms): 5 s (108 k-points) and 7 s (392 k-points) on 4 vCPUs (AMD EPYC).", "r²SCAN single point with band energies, 3 runs (4 atoms, 108 k-points): from 6 s (bands at 22 k-points) to 9 s (bands at 48 k-points) on 4 vCPUs (AMD EPYC), summing to 24 s.", "HSE06 single point with band energies (4 atoms, 49 k-points, bands at 5 k-points): 13 s on 16 vCPUs (AMD EPYC).", "r²SCAN+SOC single point with band energies (4 atoms, 108 k-points, with a search for the band edges over many further k-points): 18 s on 16 vCPUs (AMD EPYC).", "r²SCAN+SOC single point with independent-particle optics (4 atoms, 196 k-points, 24,500-point k-mesh for the optics, 66 empty bands): 12 min on 32 vCPUs (Intel Xeon).", "r²SCAN single point with independent-particle optics (4 atoms, 196 k-points, 24,500-point k-mesh for the optics, 33 empty bands): 2.9 min on 16 vCPUs (AMD EPYC).", "r²SCAN single point with independent-particle optics (4 atoms, 196 k-points, 33 empty bands, k·p interpolation between the k-points): 2.3 min on 4 vCPUs (AMD EPYC).", "Together these used 7.3 vCPU-hours."]}}